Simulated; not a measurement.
{"formula": "Cs2NaRuF6", "space_group": "Fm-3m", "property": "electric field gradients and quadrupole couplings", "method": {"name": "r²SCAN", "program": "dft", "known_error": "In our tests on 74 crystals, none a known magnet or with a U, 83 quadrupole couplings lay typically 10% from the measured ones, but small ones can be far off, and in four salts with nearly degenerate d orbitals Fe's Mössbauer splittings were mostly 1.6 to 3 times too large."}, "notes": ["The gradients are for atoms at rest. Vzz is the tensor's principal value of largest size. A coupling is the size of eQVzz/h, for the isotope's tabulated quadrupole moment Q (Stone, IAEA, INDC(NDS)-0833, 2021).", "The remaining notes are on the crystal's structure and ground state.", "r²SCAN can choose the wrong magnetic order, or give one to a crystal that really has none."], "caution": "The crystal's structure or ground state is in some doubt; see the notes after the results.", "values": {"sites": {"Cs": {"Vzz_1e21_V_per_m2": 1.72, "asymmetry": 0.0, "isotope": "133Cs", "quadrupole_coupling_size_MHz": 0.142, "highest_NQR_line_MHz": 0.031}, "Na": {"Vzz_1e21_V_per_m2": -0.27, "asymmetry": 0.0, "isotope": "23Na", "quadrupole_coupling_size_MHz": 0.669, "highest_NQR_line_MHz": 0.335}, "Ru": {"Vzz_1e21_V_per_m2": -23.6, "asymmetry": 0.0, "isotope": "101Ru", "quadrupole_coupling_size_MHz": 263, "highest_NQR_line_MHz": 78.9}, "F": {"Vzz_1e21_V_per_m2": 12.4, "asymmetry": 0.0, "Vzz_axis": "along ⟨100⟩ (towards a neighbouring Ru)"}}}, "structure": {"cell": {"a": 8.752}, "sites": [["Cs", "8c", 0.25, 0.25, 0.25], ["Na", "4a", 0, 0, 0], ["Ru", "4b", 0.5, 0.5, 0.5], ["F", "24e", 0.2693, 0, 0]], "relaxed_in": "r²SCAN", "starting_structure": "a calculated one from the Materials Project"}, "ground_state": {"method": "r²SCAN", "program": "dft", "energy_above_hull_meV_per_atom": 0, "magnetic_order": "antiferromagnetic", "kind_of_order_is_decided_in_this_method": false}, "notes_on_the_results": {"notes": ["Among the atoms of F, Vzz lies along 3 different directions.", "By Löwdin's projections, F's p orbital along the axis of Vzz holds 1.77 electrons, and the two across it 1.92 each on average. These counts move charge from anions to cations, so they compare only between sites with like neighbours, and to about 0.03 electron. In our tests an imbalance of under 0.2 electron followed the gradient poorly.", "The gradients are those of the magnetic state, whose order, uneven filling of the orbitals or slight distortion can give a site a gradient or an asymmetry that the structure's symmetry forbids. Where it makes a site's atoms differ, the largest is given. Vzz runs from +12.0 to +12.4 at F. An NQR line leaves out the hyperfine field of that order, which would split it.", "The remaining notes are on the crystal's structure and ground state.", "The magnetic order is undecided, since the lowest states are too close to rank with confidence.", "The gap depends on the order: in r²SCAN and on the same k-points, another state, with a net moment of 1.0 μB per formula unit, has a gap that is 0.07 eV narrower.", "A distortion to a lower symmetry strains the crystal by up to 0.9% and shifts atoms by up to 0.03 Å, which is averaged out in the structure that is given.", "Without a U, the gap in r²SCAN of a compound with moments on an open d shell can be several times too narrow.", "The ground state leaves out spin–orbit coupling, which is strong on Ru, and can change or remove the moments, and with them the order and any gap."]}, "run_times": {"this_property": ["r²SCAN single point with electric field gradients (20 atoms, 108 k-points, spin-polarised): 11 s on 16 vCPUs (AMD EPYC).", "r²SCAN single point (20 atoms, 108 k-points, spin-polarised): 19 s on 16 vCPUs (Intel Xeon).", "Together these used 8.0 vCPU-minutes."]}}